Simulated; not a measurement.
{"formula": "Ca3Pt2In3", "space_group": "P-62m", "property": "electric field gradients and quadrupole couplings", "method": {"name": "r²SCAN", "program": "dft", "known_error": "These runs use's own PAW data, which differ from the ground state's."}, "notes": ["The gradients are for atoms at rest. Vzz is the tensor's principal value of largest size. A coupling is the size of eQVzz/h, for the isotope's tabulated quadrupole moment Q (Stone, IAEA, INDC(NDS)-0833, 2021).", "Spin–orbit coupling is left out, which can move the gradients at and beside Pt and In. In our tests it moved some heavy elements' by next to nothing, and Bi's in Bi₂Se₃ by over half.", "We haven't compared a gradient at Pt with measurement, so the known error doesn't cover it."], "caution": "Some of these results are doubtful; see the notes after them.", "structure": {"cell": {"a": 7.465, "c": 4.037}, "sites": [["Ca", "3f", 0.4085, 0, 0], ["Pt", "2d", "1/3", "2/3", 0.5], ["In", "3g", 0.7511, 0, 0.5]], "relaxed_in": "r²SCAN", "starting_structure": "a calculated one from the Alexandria database"}, "values": {"sites": {"Ca": {"Vzz_1e21_V_per_m2": 2.54, "asymmetry": 0.36, "isotope": "43Ca", "quadrupole_coupling_size_MHz": 2.51, "highest_NQR_line_MHz": 0.53}, "Pt": {"Vzz_1e21_V_per_m2": 26.3, "asymmetry": 0.0, "Vzz_axis": "along c"}, "In": {"Vzz_1e21_V_per_m2": -9.48, "asymmetry": 0.93, "isotope": "115In", "quadrupole_coupling_size_MHz": 177, "highest_NQR_line_MHz": 27.3}}}, "ground_state": {"method": "r²SCAN", "program": "dft", "energy_above_hull_meV_per_atom": 96, "magnetic_order": "none"}, "notes_on_the_results": {"notes": ["By Löwdin's projections in the DFT code, Pt's d orbitals hold 9.19 electrons, and dxy + dx²−y² − (dxz + dyz)/2 − dz² is −0.04, with z along the axis of Vzz. These counts move charge from anions to cations, so they compare only between sites with like neighbours, and to about 0.03 electron. A positive imbalance makes Vzz more positive, but uneven p orbitals, which aren't counted, often outweigh it.", "The gradient at Pt is what is left of large parts that cancel.", "At Ca and In, a coarser mesh of k-points may change the gradient by up to a quarter, or by 0.04 × 10²¹ V/m² where it is small.", "Where the asymmetry is near 1, Vzz's sign and axis say little."]}, "run_times": {"this_property": ["r²SCAN single point with electric field gradients (8 atoms, 2,420 k-points): 55 s on 4 vCPUs (Intel Xeon).", "r²SCAN single point with electric field gradients on a coarser k-mesh as a check (8 atoms, 1,296 k-points): 74 s on 4 vCPUs (Intel Xeon).", "r²SCAN single point (8 atoms, 588 k-points): 21 s on 4 vCPUs (AMD EPYC).", "Together these used 10 vCPU-minutes."]}}